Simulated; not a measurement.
{"material": "ZrO2 with Ge on 3.12% of the cation sites and uncompensated vacancies on 3.12% of the O sites, stress-free", "series": ["ZrO2 with 1 Ge on cation sites and n uncompensated anion vacancies, in a cell of 32 formula units, stress-free: the number n changes", "Fluorite oxides with 1 Ge on cation sites and 2 uncompensated anion vacancies, in a cell of 32 formula units, stress-free: the host changes", "ZrO2 with 1 X on cation sites and 2 uncompensated anion vacancies, in a cell of 32 formula units, stress-free: the element X changes", "ZrO2 with n Ge on cation sites and 2 uncompensated anion vacancies, in a cell of 32 formula units, stress-free: the number n changes"], "method": "Plane-wave PAW DFT in our DFT code, with static nuclei, in a neutral periodic cell of 32 formula units, Zr31GeO62. Structures were searched with the learned potential PET-MAD, which also proposed the steps, and relaxed on r²SCAN+rVV10's forces at the k-point (¼, ¼, ¼). Values in r²SCAN, PBEsol and LDA are each relaxed again in that functional, on its own lattice, and HSE06's are single points on the r²SCAN+rVV10 structures. Energies, gaps and charges are taken on four k-points that include Γ, after a search for lower electronic states, which also tries spin in the main method, and in the others if the gap is narrow. A gap is between the last filled and the first empty level there, a defect's included. The smooth cutoff is centred at 570 eV, or 510 eV in HSE06. The cell's edges are free and its angles held, but for the monoclinic phase's own. The polar phase's long axis is a, its polar and spacer layers alternate along b, and its polar axis is c. Space groups are those of the pure oxides. Each phase was tested for a plateau by relaxing its atoms further, towards 0.001 eV/Å, and then its cell if they moved, and any fall of over 0.5 meV per formula unit was kept. The cations are in one fixed quasi-random arrangement. Coordinations are Hoppe's effective ones, with their weighted bond lengths. Uncompensated vacancies were put in one at a time, and r²SCAN+rVV10 tried each on every distinct site of each stress-free phase. The search for the tetragonal phase leans against forms in which Hf and Zr lose their eighth bond, and of two searches for a sevenfold phase, one that keeps it whole is preferred to one that half collapses. Two cells' levels are lined up by the mean electrostatic potential at their O atoms. There is no vibrational, surface or interface energy.", "known_errors": ["The checks against measurements give mean differences, for r²SCAN+rVV10 unless another method is named. Our marks were set beforehand. A value's is in brackets, and changes between compositions or stresses have to be within 50% of their size, with 80% going the right way.", "The polar phase's lattice constants, against measured ones of HfO2 with Ce, Y or Zr and of ZrO2: 0.6% off on 16 values (mark 1%). This met our marks.", "The HSE06 gap, against a film of Hf0.5Zr0.5O2: 6% too high on 1 value (mark 10%). This met our marks.", "The tetragonal phase's energy over the monoclinic's at 0 K, against the heats of that change in hot HfO2 and ZrO2: 28% too high on 2 values (mark 30%); the change is 98% off. This missed our marks.", "Whether the dopants with which one lab found a high remanent polarisation (Y, La, Sr, Ba, Nd, Sm and Er) favour polar over monoclinic HfO2, at 6.25%, more than those with a low one (Al, Ga, In, Mg, Co and Ni): 42 of 42 pairs go the right way. This met our marks. The order within either group wasn't tested.", "Which way HfO2's phases move with more Y, Sr, Ba, Mg or Ce, against experiment: 5 of 6 go the right way. This met our marks. The wrong one is Mg's.", "Other dopants weren't checked, nor the effects of vacancies or strain.", "VASP's r²SCAN+rVV10 differs by 6% on 23 energies (of 36 meV per formula unit on average).", "In undoped crystals, on 33 energies (of 47 meV per formula unit on average), the differences from the RPA are 6% for r²SCAN+rVV10, 33% for r²SCAN, 13% for PBEsol, 35% for LDA and 50% for HSE06.", "A doped cell's stress-free phases are searched twice, the second time harder. So a lower form may remain.", "Another quasi-random arrangement of the dopants changed 84 energies between phases by 24% on average, and 28 meV per formula unit at most."], "energy_over_the_polar_phase_meV_per_formula_unit": {"monoclinic (P2₁/c)": {"r²SCAN+rVV10": -24.8, "r²SCAN": -40.0, "PBEsol": -40.6, "LDA": -30.3, "HSE06": -52.1, "methods_agree_on_the_sign": "yes"}, "antipolar orthorhombic (Pbca)": {"r²SCAN+rVV10": -1.4, "r²SCAN": 3.2, "PBEsol": -0.2, "LDA": -4.4, "HSE06": 6.5, "methods_agree_on_the_sign": "no"}, "tetragonal (P4₂/nmc)": {"r²SCAN+rVV10": 4.5, "r²SCAN": 10.2, "PBEsol": 4.7, "LDA": -14.1, "HSE06": 12.1, "methods_agree_on_the_sign": "no"}}, "lowest_of_these": {"r²SCAN+rVV10": "monoclinic", "r²SCAN": "monoclinic", "PBEsol": "monoclinic", "LDA": "monoclinic", "HSE06": "monoclinic"}, "changes": {"from": "ZrO2 with Ge on 3.12% of the cation sites, stress-free", "the monoclinic (P2₁/c) phase's energy over the polar phase's, in meV per formula unit": {"r²SCAN+rVV10": 6.1, "r²SCAN": 6.6, "PBEsol": 8.7, "LDA": 6.8, "HSE06": 7.1, "methods_agree_on_the_sign": "yes"}, "the antipolar orthorhombic (Pbca) phase's energy over the polar phase's, in meV per formula unit": {"r²SCAN+rVV10": -2.0, "r²SCAN": -3.4, "PBEsol": -1.7, "LDA": -1.9, "HSE06": -4.3, "methods_agree_on_the_sign": "too close to tell"}, "the tetragonal (P4₂/nmc) phase's energy over the polar phase's, in meV per formula unit": {"r²SCAN+rVV10": 6.7, "r²SCAN": 7.9, "PBEsol": 4.5, "LDA": 3.8, "HSE06": 8.5, "methods_agree_on_the_sign": "yes"}, "the polar phase's gap, in eV": {"r²SCAN+rVV10": -2.22, "r²SCAN": -2.26, "PBEsol": -1.9, "LDA": -1.95, "HSE06": -2.82, "methods_agree_on_the_sign": "yes"}, "the polar phase's last filled and first empty levels, in eV": {"HSE06": [2.5, -0.32]}}, "phases": {"polar orthorhombic (Pca2₁)": {"search": "The last vacancy had 63 distinct sites, and r²SCAN+rVV10 refined 6.", "r²SCAN+rVV10": {"a_b_c_A": [5.28, 5.055, 5.093], "volume_per_cation_site_A3": 33.98, "by_element": {"Ge": {"coordination": 1.8, "bond_A": 2.018, "bader_charge_e": 0.36}, "Zr": {"coordination": 6.5, "bond_A": 2.139, "bader_charge_e": 2.68}, "O": {"coordination": 3.3, "bond_A": 2.137, "bader_charge_e": -1.34}}, "mean_anion_shifts_from_fluorite_A": {"tetragonal_along_a": 0.36, "polar_along_c": 0.262, "antipolar_along_c": 0.284}, "rms_shift_from_the_pure_phase_A": 0.14}, "r²SCAN": {"a_b_c_A": [5.295, 5.068, 5.109]}, "PBEsol": {"a_b_c_A": [5.263, 5.045, 5.08]}, "LDA": {"a_b_c_A": [5.219, 5.01, 5.039]}, "gap_eV": {"r²SCAN+rVV10": 2.11, "r²SCAN": 2.09, "PBEsol": 1.81, "LDA": 1.78, "HSE06": 2.64}, "lowest_sites_found": [{"what": "anion vacancy", "bonded_sites": ["Ge", "Zr", "Zr", "Zr"], "nearest_dopant_A": 2.2, "nearest_vacancy_A": 3.4}, {"what": "anion vacancy", "bonded_sites": ["Ge", "Zr", "Zr"], "nearest_dopant_A": 2.0, "nearest_vacancy_A": 3.4}]}, "monoclinic (P2₁/c)": {"search": "The last vacancy had 63 distinct sites, and r²SCAN+rVV10 refined 6.", "r²SCAN+rVV10": {"a_b_c_A": [5.309, 5.127, 5.223], "angles_deg": [90.0, 90.0, 99.2], "volume_per_cation_site_A3": 35.08, "by_element": {"Ge": {"coordination": 2.0, "bond_A": 1.91, "bader_charge_e": 0.49}, "Zr": {"coordination": 6.6, "bond_A": 2.138, "bader_charge_e": 2.67}, "O": {"coordination": 3.4, "bond_A": 2.136, "bader_charge_e": -1.34}}}, "r²SCAN": {"a_b_c_A": [5.34, 5.15, 5.22], "angles_deg": [90.0, 90.0, 99.4]}, "PBEsol": {"a_b_c_A": [5.303, 5.124, 5.206], "angles_deg": [90.0, 90.0, 99.6]}, "LDA": {"a_b_c_A": [5.25, 5.081, 5.175], "angles_deg": [90.0, 90.0, 99.5]}, "gap_eV": {"r²SCAN+rVV10": 1.52, "r²SCAN": 1.54, "PBEsol": 1.19, "LDA": 1.12, "HSE06": 2.11}, "last_filled_and_first_empty_levels'_shifts_from_the_polar_phase_eV": {"HSE06": [0.59, 0.06]}, "lowest_sites_found": [{"what": "anion vacancy", "bonded_sites": ["Ge", "Zr", "Zr"], "nearest_dopant_A": 2.1, "nearest_vacancy_A": 2.6}, {"what": "anion vacancy", "bonded_sites": ["Ge", "Zr", "Zr"], "nearest_dopant_A": 2.1, "nearest_vacancy_A": 2.6}]}, "antipolar orthorhombic (Pbca)": {"search": "The last vacancy had 63 distinct sites, and r²SCAN+rVV10 refined 6.", "r²SCAN+rVV10": {"a_b_c_A": [5.264, 5.022, 5.094], "volume_per_cation_site_A3": 33.66, "by_element": {"Ge": {"coordination": 2.1, "bond_A": 2.012, "bader_charge_e": 0.45}, "Zr": {"coordination": 6.7, "bond_A": 2.145, "bader_charge_e": 2.67}, "O": {"coordination": 3.4, "bond_A": 2.142, "bader_charge_e": -1.34}}}, "r²SCAN": {"a_b_c_A": [5.274, 5.037, 5.108]}, "PBEsol": {"a_b_c_A": [5.249, 5.013, 5.082]}, "LDA": {"a_b_c_A": [5.21, 4.977, 5.041]}, "gap_eV": {"r²SCAN+rVV10": 1.51, "r²SCAN": 1.48, "PBEsol": 1.21, "LDA": 1.19, "HSE06": 2.05}, "last_filled_and_first_empty_levels'_shifts_from_the_polar_phase_eV": {"HSE06": [0.53, -0.06]}, "lowest_sites_found": [{"what": "anion vacancy", "bonded_sites": ["Ge", "Zr", "Zr"], "nearest_dopant_A": 2.2, "nearest_vacancy_A": 3.0}, {"what": "anion vacancy", "bonded_sites": ["Ge", "Zr", "Zr"], "nearest_dopant_A": 2.0, "nearest_vacancy_A": 3.0}]}, "tetragonal (P4₂/nmc)": {"search": "The last vacancy had 39 distinct sites, and r²SCAN+rVV10 refined 6.", "r²SCAN+rVV10": {"a_b_c_A": [5.192, 5.082, 5.082], "volume_per_cation_site_A3": 33.53, "by_element": {"Ge": {"coordination": 2.2, "bond_A": 2.055, "bader_charge_e": 0.4}, "Zr": {"coordination": 6.5, "bond_A": 2.147, "bader_charge_e": 2.69}, "O": {"coordination": 3.3, "bond_A": 2.148, "bader_charge_e": -1.35}}, "rms_shift_from_the_pure_phase_A": 0.14, "share_of_Hf_and_Zr_with_eight_bonds_of_those_that_vacancies_allow": 1}, "r²SCAN": {"a_b_c_A": [5.219, 5.093, 5.093]}, "PBEsol": {"a_b_c_A": [5.168, 5.07, 5.07]}, "LDA": {"a_b_c_A": [5.093, 5.033, 5.034]}, "gap_eV": {"r²SCAN+rVV10": 1.56, "r²SCAN": 1.55, "PBEsol": 1.26, "LDA": 1.23, "HSE06": 2.11}, "last_filled_and_first_empty_levels'_shifts_from_the_polar_phase_eV": {"HSE06": [0.94, 0.41]}, "lowest_sites_found": [{"what": "anion vacancy", "bonded_sites": ["Ge", "Zr", "Zr", "Zr"], "nearest_dopant_A": 2.1, "nearest_vacancy_A": 3.3}, {"what": "anion vacancy", "bonded_sites": ["Ge", "Zr", "Zr", "Zr"], "nearest_dopant_A": 2.1, "nearest_vacancy_A": 3.3}]}, "non-polar orthorhombic (Pbcn)": {"not_found": "The Pbcn phase wasn't found with fewer vacancies, so there was no cell to put these in."}}, "r²SCAN+rVV10_structure_of_the_polar_phase": {"cell_A": [[10.559, 0.0, 0.0], [0.0, 10.111, 0.0], [0.0, 0.0, 10.186]], "fractional_positions": {"Ge": "0.9494 0.9700 0.0576", "Zr": "0.0205 0.0095 0.4930; 0.9955 0.2424 0.2429; 0.9891 0.2386 0.7508; 0.0192 0.5147 0.9984; 0.0198 0.5029 0.4997; 0.9883 0.7347 0.2551; 0.9936 0.7406 0.7373; 0.2354 0.0138 0.2447; 0.2308 0.0122 0.7562; 0.2647 0.2405 0.9955; 0.2676 0.2412 0.4990; 0.2381 0.5110 0.2477; 0.2381 0.5087 0.7511; 0.2663 0.7499 0.9971; 0.2698 0.7460 0.5005; 0.5188 0.0114 0.9969; 0.5150 0.0107 0.5019; 0.4857 0.2443 0.2485; 0.4868 0.2433 0.7471; 0.5128 0.5107 0.9968; 0.5180 0.5094 0.4996; 0.4846 0.7415 0.2499; 0.4859 0.7452 0.7481; 0.7280 0.0090 0.2541; 0.7395 0.0130 0.7459; 0.7648 0.2485 0.9912; 0.7712 0.2417 0.4954; 0.7379 0.5028 0.2479; 0.7397 0.5109 0.7474; 0.7570 0.7394 0.0024; 0.7683 0.7418 0.5002", "O": "0.1392 0.1531 0.1282; 0.1204 0.1471 0.3742; 0.1342 0.1430 0.6194; 0.1322 0.1661 0.8643; 0.0679 0.4175 0.1809; 0.1876 0.4102 0.4285; 0.0705 0.4112 0.6799; 0.1888 0.4205 0.9361; 0.1347 0.6522 0.1256; 0.1181 0.6427 0.3768; 0.1385 0.6447 0.6242; 0.1145 0.6499 0.8733; 0.0602 0.9164 0.2000; 0.1881 0.9113 0.4279; 0.0692 0.9102 0.6742; 0.1896 0.9073 0.9216; 0.3894 0.1093 0.1226; 0.3675 0.1071 0.3730; 0.3866 0.1102 0.6239; 0.3724 0.1055 0.8743; 0.3214 0.3444 0.1809; 0.4373 0.3418 0.4286; 0.3200 0.3437 0.6778; 0.4348 0.3441 0.9254; 0.3869 0.6070 0.1253; 0.3677 0.6083 0.3751; 0.3882 0.6078 0.6244; 0.3668 0.6114 0.8736; 0.3179 0.8438 0.1785; 0.4382 0.8413 0.4289; 0.3218 0.8447 0.6768; 0.4422 0.8411 0.9304; 0.6435 0.1423 0.1227; 0.6163 0.1437 0.3744; 0.6375 0.1479 0.6224; 0.6151 0.1464 0.8735; 0.5733 0.4070 0.1733; 0.6861 0.4078 0.4245; 0.5717 0.4129 0.6788; 0.6862 0.4157 0.9259; 0.6354 0.6430 0.1263; 0.6191 0.6428 0.3735; 0.6389 0.6456 0.6251; 0.6160 0.6454 0.8750; 0.5695 0.9068 0.1771; 0.6858 0.9104 0.4320; 0.5703 0.9131 0.6802; 0.6960 0.9133 0.9298; 0.8713 0.1068 0.3602; 0.8867 0.1058 0.6163; 0.8566 0.1263 0.8632; 0.8238 0.3295 0.1750; 0.9381 0.3396 0.4239; 0.8211 0.3469 0.6699; 0.9333 0.3536 0.9242; 0.8824 0.6062 0.1248; 0.8673 0.6050 0.3741; 0.8892 0.6071 0.6229; 0.8692 0.6306 0.8743; 0.8229 0.8479 0.1755; 0.9354 0.8368 0.4338; 0.8225 0.8414 0.6845"}}, "run_times": ["one phase's search with PET-MAD, and its r²SCAN+rVV10 relaxations in our DFT code, 5 runs (96 atoms): 170 to 250 s each on 4 vCPUs (AMD EPYC).", "one phase's search with PET-MAD, and its r²SCAN+rVV10 relaxations in our DFT code, 5 runs (96 atoms): 136 to 224 s each on 8 vCPUs (AMD EPYC).", "r²SCAN+rVV10 single points in our DFT code with a vacancy on each distinct site, and relaxations with steps from PET-MAD, 8 runs (94 to 95 atoms): 996 to 1,952 s each on 8 vCPUs (AMD EPYC).", "tighter r²SCAN+rVV10 relaxations of the phases in our DFT code, 4 runs (94 atoms): 89 to 201 s each on 8 vCPUs (AMD EPYC, Intel Xeon).", "r²SCAN+rVV10 single points in our DFT code, with a search for lower electronic states and Bader charges (94 atoms): 817 s on 16 vCPUs (AMD EPYC).", "the phases, bands and saddle relaxed again in r²SCAN, in our DFT code, with steps from PET-MAD (94 atoms): 3,615 s on 8 vCPUs (Intel Xeon).", "tighter r²SCAN relaxations of the phases in our DFT code (94 atoms): 406 s on 8 vCPUs (AMD EPYC).", "r²SCAN single points in our DFT code, with a search for lower electronic states (94 atoms): 324 s on 16 vCPUs (AMD EPYC).", "the phases, bands and saddle relaxed again in PBEsol, in our DFT code, with steps from PET-MAD (94 atoms): 3,220 s on 8 vCPUs (AMD EPYC).", "tighter PBEsol relaxations of the phases in our DFT code (94 atoms): 415 s on 8 vCPUs (Intel Xeon).", "PBEsol single points in our DFT code, with a search for lower electronic states (94 atoms): 84 s on 16 vCPUs (AMD EPYC).", "the phases, bands and saddle relaxed again in LDA, in our DFT code, with steps from PET-MAD (94 atoms): 3,469 s on 8 vCPUs (AMD EPYC).", "tighter LDA relaxations of the phases in our DFT code (94 atoms): 120 s on 8 vCPUs (AMD EPYC).", "LDA single points in our DFT code, with a search for lower electronic states (94 atoms): 67 s on 16 vCPUs (AMD EPYC).", "HSE06 single points in our DFT code, with a search for lower electronic states (94 atoms): 120 s on one H200."]}